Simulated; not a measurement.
{"series": "Responses to fields and strains: GaN with n Gd on cation sites, in a cell of 48 formula units, as a film at +3% strain", "what_changes": "the number n", "about": "These values are gathered from the members' own records, and the series may have further members that aren't given here. A pair of members is compared in the methods that have both. The methods disagree on it if two put it in opposite orders, each by more than any stated margin, and it's otherwise too close to tell if one is within that margin. Signs are counted likewise. A percentage is null where the mean size is within the margin. Agreement between methods doesn't show that they're right.", "quantities": [{"quantity": "the wurtzite phase's static permittivity along c", "methods_and_checks": ["DFT, for one domain at 0 K, from structures that the learned potential PET-MAD proposed. Each functional has its own relaxations. Against measurements, the static permittivity of stress-free cells in r²SCAN+rVV10 had errors of +0 to +1% (2 values) in GaN."], "members": [{"member": "n = 0 (Ga48N48)", "r²SCAN+rVV10": 10.91, "r²SCAN": 10.96, "PBEsol": 11.63, "LDA": 11.11}, {"member": "n = 4 (Ga44Gd4N48)", "r²SCAN+rVV10": 12.27, "r²SCAN": 12.34, "PBEsol": 13.13, "LDA": 12.61}, {"member": "n = 8 (Ga40Gd8N48)", "r²SCAN+rVV10": 13.67, "r²SCAN": 13.76, "PBEsol": 14.67, "LDA": 14.14}, {"member": "n = 16 (Ga32Gd16N48)", "r²SCAN+rVV10": 16.81, "r²SCAN": 17.07, "PBEsol": 18.01, "LDA": 17.31}], "agreement": {"margin": 0.05, "all methods": {"on_each_member's_sign": {"agree": 4, "disagree": 0}, "on_each_pair's_order": {"agree": 6, "disagree": 0}}, "r²SCAN against r²SCAN+rVV10": {"on_each_member's_sign": {"agree": 4, "disagree": 0}, "on_each_pair's_order": {"agree": 6, "disagree": 0}, "mean_difference": 0.118, "mean_absolute_difference_as_percent_of_the_mean_size": 0.9, "mean_absolute_difference_in_changes_between_members_as_percent_of_their_mean_size": 3.4}, "PBEsol against r²SCAN+rVV10": {"on_each_member's_sign": {"agree": 4, "disagree": 0}, "on_each_pair's_order": {"agree": 6, "disagree": 0}, "mean_difference": 0.945, "mean_absolute_difference_as_percent_of_the_mean_size": 7.0, "mean_absolute_difference_in_changes_between_members_as_percent_of_their_mean_size": 8.3}, "LDA against r²SCAN+rVV10": {"on_each_member's_sign": {"agree": 4, "disagree": 0}, "on_each_pair's_order": {"agree": 6, "disagree": 0}, "mean_difference": 0.377, "mean_absolute_difference_as_percent_of_the_mean_size": 2.8, "mean_absolute_difference_in_changes_between_members_as_percent_of_their_mean_size": 5.4}}}, {"quantity": "the wurtzite phase's e33, in C/m²", "methods_and_checks": ["DFT, for one domain at 0 K, from structures that the learned potential PET-MAD proposed. Each functional has its own relaxations. This quantity wasn't checked against measurements in GaN."], "members": [{"member": "n = 0 (Ga48N48)", "r²SCAN+rVV10": 1.14, "r²SCAN": 1.08, "PBEsol": 1.1, "LDA": 1.15}, {"member": "n = 4 (Ga44Gd4N48)", "r²SCAN+rVV10": 1.47, "r²SCAN": 1.4, "PBEsol": 1.48, "LDA": 1.54}, {"member": "n = 8 (Ga40Gd8N48)", "r²SCAN+rVV10": 1.71, "r²SCAN": 1.65, "PBEsol": 1.77, "LDA": 1.84}, {"member": "n = 16 (Ga32Gd16N48)", "r²SCAN+rVV10": 2.01, "r²SCAN": 1.96, "PBEsol": 2.12, "LDA": 2.17}], "agreement": {"margin": 0.015, "all methods": {"on_each_member's_sign": {"agree": 4, "disagree": 0}, "on_each_pair's_order": {"agree": 6, "disagree": 0}}, "r²SCAN against r²SCAN+rVV10": {"on_each_member's_sign": {"agree": 4, "disagree": 0}, "on_each_pair's_order": {"agree": 6, "disagree": 0}, "mean_difference": -0.06, "mean_absolute_difference_as_percent_of_the_mean_size": 3.8, "mean_absolute_difference_in_changes_between_members_as_percent_of_their_mean_size": 2.1}, "PBEsol against r²SCAN+rVV10": {"on_each_member's_sign": {"agree": 4, "disagree": 0}, "on_each_pair's_order": {"agree": 6, "disagree": 0}, "mean_difference": 0.035, "mean_absolute_difference_as_percent_of_the_mean_size": 3.5, "mean_absolute_difference_in_changes_between_members_as_percent_of_their_mean_size": 17.5}, "LDA against r²SCAN+rVV10": {"on_each_member's_sign": {"agree": 4, "disagree": 0}, "on_each_pair's_order": {"agree": 6, "disagree": 0}, "mean_difference": 0.0925, "mean_absolute_difference_as_percent_of_the_mean_size": 5.8, "mean_absolute_difference_in_changes_between_members_as_percent_of_their_mean_size": 17.9}}}, {"quantity": "the wurtzite phase's d33 with its plane clamped, in pm/V", "methods_and_checks": ["DFT, for one domain at 0 K, from structures that the learned potential PET-MAD proposed. Each functional has its own relaxations. This quantity wasn't checked against measurements in GaN."], "members": [{"member": "n = 0 (Ga48N48)", "r²SCAN+rVV10": 3.33, "r²SCAN": 3.19, "PBEsol": 3.39, "LDA": 3.33}, {"member": "n = 4 (Ga44Gd4N48)", "r²SCAN+rVV10": 5.0, "r²SCAN": 4.83, "PBEsol": 5.38, "LDA": 5.24}, {"member": "n = 8 (Ga40Gd8N48)", "r²SCAN+rVV10": 6.72, "r²SCAN": 6.55, "PBEsol": 7.5, "LDA": 7.26}, {"member": "n = 16 (Ga32Gd16N48)", "r²SCAN+rVV10": 9.71, "r²SCAN": 9.62, "PBEsol": 11.06, "LDA": 10.53}], "agreement": {"margin": 0.05, "all methods": {"on_each_member's_sign": {"agree": 4, "disagree": 0}, "on_each_pair's_order": {"agree": 6, "disagree": 0}}, "r²SCAN against r²SCAN+rVV10": {"on_each_member's_sign": {"agree": 4, "disagree": 0}, "on_each_pair's_order": {"agree": 6, "disagree": 0}, "mean_difference": -0.143, "mean_absolute_difference_as_percent_of_the_mean_size": 2.3, "mean_absolute_difference_in_changes_between_members_as_percent_of_their_mean_size": 1.3}, "PBEsol against r²SCAN+rVV10": {"on_each_member's_sign": {"agree": 4, "disagree": 0}, "on_each_pair's_order": {"agree": 6, "disagree": 0}, "mean_difference": 0.642, "mean_absolute_difference_as_percent_of_the_mean_size": 10.4, "mean_absolute_difference_in_changes_between_members_as_percent_of_their_mean_size": 20.5}, "LDA against r²SCAN+rVV10": {"on_each_member's_sign": {"agree": 4, "disagree": 0}, "on_each_pair's_order": {"agree": 6, "disagree": 0}, "mean_difference": 0.4, "mean_absolute_difference_as_percent_of_the_mean_size": 6.5, "mean_absolute_difference_in_changes_between_members_as_percent_of_their_mean_size": 13.2}}}, {"quantity": "the wurtzite phase's thickness coupling kt², in %", "methods_and_checks": ["DFT, for one domain at 0 K, from structures that the learned potential PET-MAD proposed. Each functional has its own relaxations. This quantity wasn't checked against measurements in GaN."], "members": [{"member": "n = 0 (Ga48N48)", "r²SCAN+rVV10": 3.8, "r²SCAN": 3.4, "PBEsol": 3.5, "LDA": 3.8}, {"member": "n = 4 (Ga44Gd4N48)", "r²SCAN+rVV10": 6.3, "r²SCAN": 5.8, "PBEsol": 6.4, "LDA": 6.7}, {"member": "n = 8 (Ga40Gd8N48)", "r²SCAN+rVV10": 8.7, "r²SCAN": 8.2, "PBEsol": 9.3, "LDA": 9.6}, {"member": "n = 16 (Ga32Gd16N48)", "r²SCAN+rVV10": 11.6, "r²SCAN": 11.1, "PBEsol": 12.8, "LDA": 13.0}], "agreement": {"margin": 0.15, "all methods": {"on_each_member's_sign": {"agree": 4, "disagree": 0}, "on_each_pair's_order": {"agree": 6, "disagree": 0}}, "r²SCAN against r²SCAN+rVV10": {"on_each_member's_sign": {"agree": 4, "disagree": 0}, "on_each_pair's_order": {"agree": 6, "disagree": 0}, "mean_difference": -0.475, "mean_absolute_difference_as_percent_of_the_mean_size": 6.2, "mean_absolute_difference_in_changes_between_members_as_percent_of_their_mean_size": 1.2}, "PBEsol against r²SCAN+rVV10": {"on_each_member's_sign": {"agree": 4, "disagree": 0}, "on_each_pair's_order": {"agree": 6, "disagree": 0}, "mean_difference": 0.4, "mean_absolute_difference_as_percent_of_the_mean_size": 7.2, "mean_absolute_difference_in_changes_between_members_as_percent_of_their_mean_size": 19.4}, "LDA against r²SCAN+rVV10": {"on_each_member's_sign": {"agree": 4, "disagree": 0}, "on_each_pair's_order": {"agree": 6, "disagree": 0}, "mean_difference": 0.675, "mean_absolute_difference_as_percent_of_the_mean_size": 8.9, "mean_absolute_difference_in_changes_between_members_as_percent_of_their_mean_size": 18.2}}}, {"quantity": "the wurtzite phase's C33, in GPa", "methods_and_checks": ["DFT, for one domain at 0 K, from structures that the learned potential PET-MAD proposed. Each functional has its own relaxations. Against measurements, the stiffness of stress-free cells in r²SCAN+rVV10 had errors of −2 to +5% (5 values) in GaN."], "members": [{"member": "n = 0 (Ga48N48)", "r²SCAN+rVV10": 343.0, "r²SCAN": 340.0, "PBEsol": 324.0, "LDA": 347.0}, {"member": "n = 4 (Ga44Gd4N48)", "r²SCAN+rVV10": 293.0, "r²SCAN": 290.0, "PBEsol": 274.0, "LDA": 294.0}, {"member": "n = 8 (Ga40Gd8N48)", "r²SCAN+rVV10": 255.0, "r²SCAN": 252.0, "PBEsol": 237.0, "LDA": 254.0}, {"member": "n = 16 (Ga32Gd16N48)", "r²SCAN+rVV10": 207.0, "r²SCAN": 203.0, "PBEsol": 192.0, "LDA": 206.0}], "agreement": {"margin": 1.5, "all methods": {"on_each_member's_sign": {"agree": 4, "disagree": 0}, "on_each_pair's_order": {"agree": 6, "disagree": 0}}, "r²SCAN against r²SCAN+rVV10": {"on_each_member's_sign": {"agree": 4, "disagree": 0}, "on_each_pair's_order": {"agree": 6, "disagree": 0}, "mean_difference": -3.25, "mean_absolute_difference_as_percent_of_the_mean_size": 1.2, "mean_absolute_difference_in_changes_between_members_as_percent_of_their_mean_size": 0.7}, "PBEsol against r²SCAN+rVV10": {"on_each_member's_sign": {"agree": 4, "disagree": 0}, "on_each_pair's_order": {"agree": 6, "disagree": 0}, "mean_difference": -17.8, "mean_absolute_difference_as_percent_of_the_mean_size": 6.5, "mean_absolute_difference_in_changes_between_members_as_percent_of_their_mean_size": 2.9}, "LDA against r²SCAN+rVV10": {"on_each_member's_sign": {"agree": 4, "disagree": 0}, "on_each_pair's_order": {"agree": 6, "disagree": 0}, "mean_difference": 0.75, "mean_absolute_difference_as_percent_of_the_mean_size": 0.6, "mean_absolute_difference_in_changes_between_members_as_percent_of_their_mean_size": 3.8}}}]}